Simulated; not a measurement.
{"formula": "K2Ni2Mo3O12", "space_group": "P2_1/c", "property": "electric field gradients and quadrupole couplings", "method": {"name": "r²SCAN+U (U = 2.4 eV on Ni and 2.7 eV on Mo)", "program": "our DFT code", "known_error": "In our tests on 74 crystals, none a known magnet or with a U, 83 quadrupole couplings lay typically 10% from the measured ones, but small ones can be far off, and in four salts with nearly degenerate d orbitals Fe's Mössbauer splittings were mostly 1.6 to 3 times too large."}, "notes": ["The gradients are for atoms at rest. Vzz is the tensor's principal value of largest size. A coupling is the size of eQVzz/h, for the isotope's tabulated quadrupole moment Q (Stone, IAEA, INDC(NDS)-0833, 2021). A site's number counts its element's sites in the structure's order.", "The gradients are those of the magnetic state, whose order, uneven filling of the orbitals or slight distortion can give a site a gradient or an asymmetry that the structure's symmetry forbids. Where it makes a site's atoms differ, the largest is given. An NQR line leaves out the hyperfine field of that order, which would split it.", "The remaining notes are on the crystal's structure and ground state.", "In our tests on oxides of divalent Mn or Ni, the gap in r²SCAN with a U was mostly too narrow, by up to 1.8 eV.", "r²SCAN+U can choose the wrong magnetic order, or give one to a crystal that really has none."], "caution": "Some of these results are doubtful; see the notes after them.", "values": {"sites": {"K1": {"Vzz_1e21_V_per_m2": -2.53, "asymmetry": 0.98, "isotope": "39K", "quadrupole_coupling_size_MHz": 3.68, "highest_NQR_line_MHz": 2.12}, "K2": {"Vzz_1e21_V_per_m2": -1.98, "asymmetry": 0.61, "Vzz_axis": "at 73° to its shortest bond (to O)", "isotope": "39K", "quadrupole_coupling_size_MHz": 2.89, "highest_NQR_line_MHz": 1.53}, "Ni1": {"Vzz_1e21_V_per_m2": 1.98, "asymmetry": 0.48, "isotope": "61Ni", "quadrupole_coupling_size_MHz": 7.74, "highest_NQR_line_MHz": 4.01}, "Ni2": {"Vzz_1e21_V_per_m2": -2.44, "asymmetry": 0.19, "isotope": "61Ni", "quadrupole_coupling_size_MHz": 9.55, "highest_NQR_line_MHz": 4.8}, "Mo1": {"Vzz_1e21_V_per_m2": 5.26, "asymmetry": 0.95, "isotope": "95Mo", "quadrupole_coupling_size_MHz": 2.8, "highest_NQR_line_MHz": 0.745}, "Mo2": {"Vzz_1e21_V_per_m2": -7.15, "asymmetry": 0.61, "isotope": "95Mo", "quadrupole_coupling_size_MHz": 3.8, "highest_NQR_line_MHz": 1.07}, "Mo3": {"Vzz_1e21_V_per_m2": -4.12, "asymmetry": 0.41, "isotope": "95Mo", "quadrupole_coupling_size_MHz": 2.19, "highest_NQR_line_MHz": 0.637}, "O1": {"Vzz_1e21_V_per_m2": -1.08, "asymmetry": 0.78, "isotope": "17O", "quadrupole_coupling_size_MHz": 0.669, "highest_NQR_line_MHz": 0.184}, "O2": {"Vzz_1e21_V_per_m2": 3.83, "asymmetry": 0.39, "isotope": "17O", "quadrupole_coupling_size_MHz": 2.37, "highest_NQR_line_MHz": 0.692}, "O3": {"Vzz_1e21_V_per_m2": 3.01, "asymmetry": 0.52, "isotope": "17O", "quadrupole_coupling_size_MHz": 1.86, "highest_NQR_line_MHz": 0.533}, "O4": {"Vzz_1e21_V_per_m2": -4.14, "asymmetry": 0.83, "isotope": "17O", "quadrupole_coupling_size_MHz": 2.56, "highest_NQR_line_MHz": 0.697}, "O5": {"Vzz_1e21_V_per_m2": 1.27, "asymmetry": 0.78, "isotope": "17O", "quadrupole_coupling_size_MHz": 0.789, "highest_NQR_line_MHz": 0.216}, "O6": {"Vzz_1e21_V_per_m2": 3.47, "asymmetry": 0.42, "isotope": "17O", "quadrupole_coupling_size_MHz": 2.15, "highest_NQR_line_MHz": 0.624}, "O7": {"Vzz_1e21_V_per_m2": 3.48, "asymmetry": 0.52, "isotope": "17O", "quadrupole_coupling_size_MHz": 2.16, "highest_NQR_line_MHz": 0.617}, "O8": {"Vzz_1e21_V_per_m2": 3.89, "asymmetry": 0.65, "isotope": "17O", "quadrupole_coupling_size_MHz": 2.41, "highest_NQR_line_MHz": 0.674}, "O9": {"Vzz_1e21_V_per_m2": -1.39, "asymmetry": 0.8, "isotope": "17O", "quadrupole_coupling_size_MHz": 0.863, "highest_NQR_line_MHz": 0.236}, "O10": {"Vzz_1e21_V_per_m2": 3.23, "asymmetry": 0.38, "isotope": "17O", "quadrupole_coupling_size_MHz": 2.0, "highest_NQR_line_MHz": 0.584}, "O11": {"Vzz_1e21_V_per_m2": 3.76, "asymmetry": 0.41, "isotope": "17O", "quadrupole_coupling_size_MHz": 2.33, "highest_NQR_line_MHz": 0.677}, "O12": {"Vzz_1e21_V_per_m2": 3.84, "asymmetry": 0.94, "isotope": "17O", "quadrupole_coupling_size_MHz": 2.38, "highest_NQR_line_MHz": 0.635}}}, "structure": {"cell": {"a": 6.965, "b": 8.956, "c": 19.73, "beta": 107.75}, "sites": [["K", "4e", 0.0062, 0.0154, 0.2739], ["K", "4e", 0.3083, 0.5456, 0.0936], ["Ni", "4e", 0.2221, 0.1525, 0.1353], ["Ni", "4e", 0.4202, 0.5742, 0.5579], ["Mo", "4e", 0.0869, 0.1624, 0.9595], ["Mo", "4e", 0.3053, 0.732, 0.4005], ["Mo", "4e", 0.4531, 0.6568, 0.7296], ["O", "4e", 0.0467, 0.2038, 0.3946], ["O", "4e", 0.0593, 0.6661, 0.3541], ["O", "4e", 0.1233, 0.2352, 0.5392], ["O", "4e", 0.1351, 0.5416, 0.5655], ["O", "4e", 0.288, 0.7074, 0.2405], ["O", "4e", 0.3101, 0.0568, 0.9621], ["O", "4e", 0.3192, 0.1606, 0.6961], ["O", "4e", 0.328, 0.0186, 0.2214], ["O", "4e", 0.3319, 0.5899, 0.8708], ["O", "4e", 0.3384, 0.7481, 0.9931], ["O", "4e", 0.4921, 0.1942, 0.8513], ["O", "4e", 0.4919, 0.12, 0.1122]], "relaxed_in": "r²SCAN+U (U = 2.4 eV on Ni and 2.7 eV on Mo)", "starting_structure": "a calculated one from the Materials Project"}, "ground_state": {"method": "r²SCAN+U", "program": "our DFT code", "energy_above_hull_meV_per_atom": 0, "magnetic_order": "ferrimagnetic", "kind_of_order_is_decided_in_this_method": false}, "notes_on_the_results": {"notes": ["The gradient at Ni1 and Ni2 is less sure than the known error says. In our repeats of gradients over 0.3 × 10²¹ V/m² that passed our other checks, our DFT code's and VASP's sizes differed by over a quarter at 17 of 48 sites of Ni and 12 of 44 of Ir, against 4% of all others.", "Where the asymmetry is near 1, Vzz's sign and axis say little.", "The remaining notes are on the crystal's structure and ground state.", "The magnetic order is undecided, since the lowest states are too close to rank with confidence. Its opposed Ni moments are equal, as in an antiferromagnet, and it counts as ferrimagnetic only because no symmetry relates their sites."]}, "run_times": {"this_property": ["Our DFT code, r²SCAN+U single point with electric field gradients (76 atoms, 40 k-points, spin-polarised): 5.6 min on 16 vCPUs (Intel Xeon)."]}}